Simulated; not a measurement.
{"fragment": "I2", "formula": "I2", "face": "C54-TiSi₂(131)", "about": "Part of a network of reactions for the thermal atomic layer deposition of TiSi2 on itself. The slab was cut from the crystal at rev-vdW-DF2's lattice (a = 4.805, b = 8.267, c = 8.541 Å), and is 7.5 Å thick, with its lowest 50% of atoms held and Si and Ti outermost. In rev-vdW-DF2 its surface energy is 10% above that of the lowest face that was tried, (111), at chemical potentials midway between those of the film's equilibria with its two neighbouring solids. In rev-vdW-DF2's tests of this slab with Cl, CO and an adatom, a finer k-mesh than the energies' moved an energy of adsorption by up to 0.01 eV (0.8%), a wider cell (where the site was the same) by 0.008 eV (0.5%), and more held layers by 0.01 eV (0.7%), where the percentages are of those energies' mean size. By rev-vdW-DF2's static energies this ending would take up more Si even at the film's Si-poor limit, so a lone fragment here binds to a face that would probably be partly covered. The film is taken to be this form of the crystal, though it may grow in another, or be amorphous.", "method": "Plane-wave PAW DFT. rev-vdW-DF2 made the structures and vibrations, from starts that learned potentials proposed, and r²SCAN+rVV10, optB88-vdW and RPBE are single points on those structures. optB88-vdW is close kin to rev-vdW-DF2, so their agreement shows little, and RPBE has no dispersion, so it binds large fragments too weakly. A star marks what is adsorbed. Each fragment is alone in its cell on a clean face, where a film that grows is crowded and rough. Energies are electronic, with no zero-point energy unless they say so. The slab is Ti24Si48, with its lowest 36 atoms held, in a cell of 1.11 nm² by 22.5 Å, with a dipole correction. Its k-mesh is 2×2 shifted for structures and 3×3 shifted for energies, which are extrapolated from a Gaussian smearing of 0.2 eV. Each energy had a search for lower electronic states. rev-vdW-DF2's also tested for a magnet, and the other methods have spin only where it found one. Free molecules and solids were relaxed in rev-vdW-DF2 too, in cells and meshes of their own, and each method has one cutoff for them and the slab. Atoms count as bonded within 1.22 times the sum of their covalent radii plus 0.1 Å, and hollows of different stacking aren't told apart. Wavenumbers are with the slab held still, so by the reduced mass the stretch of a bond to one of its atoms is too low, by up to about half where that atom is much the lighter.", "search": "The learned potential PET-MAD relaxed 40 starts, which were made by docking it at random sites. Another learned potential relaxed 48 more starts. DFT relaxed 2 of the proposed structures.", "known_errors": ["Against 9 binding energies of H, O and small molecules on Ru, Rh and Ir, derived from measurements, the mean absolute error was 0.33 eV (29% of the mean size) in rev-vdW-DF2, 0.49 (43%) in r²SCAN+rVV10, 0.33 (29%) in optB88-vdW and 0.29 (25%) in RPBE. In rev-vdW-DF2, all of them were too strong. RPBE's error is mostly that of NH₃ and two alkanes, which it binds too weakly or not at all. In rev-vdW-DF2, 7 differences between them of over 0.2 eV (0.61 on average) were 25% off, and 100% had the right sign. So rev-vdW-DF2 missed our pass mark (0.2 eV and 25%, with differences under 50% off and 85% right in sign). Trends between faces are barely tested. No measured case had a halogen, a precursor or a large ligand, or was on Mo or a compound.", "A random 75 early fragments were searched again, about three times as hard and from another seed. In rev-vdW-DF2 that found a state over 0.1 eV lower (3% of a mean formation energy) in 6 of them, by at most 0.8 eV. The larger ones among them had had about 50 to 65 starts on PET-MAD, where later ones have 112."], "first_starts_that_became_something_else_on_PET-MAD": {"2 I*": 40}, "outcome": "No minimum was found in which it stays whole. In rev-vdW-DF2 the lowest of its starts relaxed to 2 I*.", "run_times": ["a search for a fragment's poses with the learned potential PET-MAD (74 atoms): 112 s on 16 vCPUs (Intel Xeon).", "relaxations with a learned potential, and not DFT (74 atoms): 7 s on one shared H100.", "rev-vdW-DF2 relaxation of a slab, 3 runs (72 to 74 atoms): 31 to 92 s each on 16 vCPUs (AMD EPYC).", "rev-vdW-DF2 single point on a slab, with a search for lower electronic states, 2 runs (72 atoms): 17 to 180 s each on 16 vCPUs (AMD EPYC, Intel Xeon).", "r²SCAN+rVV10 single point on a slab, with a search for lower electronic states (72 atoms): 97 s on 16 vCPUs (AMD EPYC).", "optB88-vdW single point on a slab, with a search for lower electronic states (72 atoms): 41 s on 16 vCPUs (AMD EPYC).", "RPBE single point on a slab, with a search for lower electronic states (72 atoms): 38 s on 16 vCPUs (Intel Xeon)."]}